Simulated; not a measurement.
{"series": "AlN with 4 X on cation sites and 4 Si on cation sites, in a cell of 48 formula units, as a film at -3% strain", "what_changes": "the element X", "about": "These values are gathered from the members' own records, and the series may have further members that aren't given here. A pair of members is compared in the methods that have both. The methods disagree on it if two put it in opposite orders, each by more than any stated margin, and it's otherwise too close to tell if one is within that margin. Signs are counted likewise. A percentage is null where the mean size is within the margin. Agreement between methods doesn't show that they're right.", "quantities": [{"quantity": "the wurtzite phase's gap, in eV", "methods_and_checks": ["DFT, from structures that the learned potential PET-MAD proposed. Each semilocal functional has its own relaxations, and any other method is a single point on those of r²SCAN+rVV10. A film is a bulk cell, strained from its own composition's stress-free wurtzite phase. The gap counts a defect's level. The nearest checks against measurements follow. The HSE06 gap, against AlScN, AlBN, AlYN and ZnMgO films: 12% off on 13 values (mark 10%); the changes are 39% off; 7 of 8 go the right way. This missed our marks."], "members": [{"member": "Mg", "r²SCAN+rVV10": 4.46, "r²SCAN": 4.47, "PBEsol": 3.71, "LDA": 3.91, "HSE06": 5.25}, {"member": "Ca", "r²SCAN+rVV10": 3.79, "r²SCAN": 3.8, "PBEsol": 3.13, "LDA": 3.35, "HSE06": 4.59}, {"member": "Zn", "r²SCAN+rVV10": 4.02, "r²SCAN": 4.03, "PBEsol": 3.33, "LDA": 3.54, "HSE06": 4.87}], "agreement": {"margin": 0.03, "all methods": {"on_each_member's_sign": {"agree": 3, "disagree": 0}, "on_each_pair's_order": {"agree": 3, "disagree": 0}}, "r²SCAN against r²SCAN+rVV10": {"on_each_member's_sign": {"agree": 3, "disagree": 0}, "on_each_pair's_order": {"agree": 3, "disagree": 0}, "mean_difference": 0.01, "mean_absolute_difference_as_percent_of_the_mean_size": 0.2, "mean_absolute_difference_in_changes_between_members_as_percent_of_their_mean_size": 0.0}, "PBEsol against r²SCAN+rVV10": {"on_each_member's_sign": {"agree": 3, "disagree": 0}, "on_each_pair's_order": {"agree": 3, "disagree": 0}, "mean_difference": -0.7, "mean_absolute_difference_as_percent_of_the_mean_size": 17.1, "mean_absolute_difference_in_changes_between_members_as_percent_of_their_mean_size": 13.4}, "LDA against r²SCAN+rVV10": {"on_each_member's_sign": {"agree": 3, "disagree": 0}, "on_each_pair's_order": {"agree": 3, "disagree": 0}, "mean_difference": -0.49, "mean_absolute_difference_as_percent_of_the_mean_size": 12.0, "mean_absolute_difference_in_changes_between_members_as_percent_of_their_mean_size": 16.4}, "HSE06 against r²SCAN+rVV10": {"on_each_member's_sign": {"agree": 3, "disagree": 0}, "on_each_pair's_order": {"agree": 3, "disagree": 0}, "mean_difference": 0.813, "mean_absolute_difference_as_percent_of_the_mean_size": 19.9, "mean_absolute_difference_in_changes_between_members_as_percent_of_their_mean_size": 9.0}}}, {"quantity": "the barrier to uniform reversal by the layered hexagonal structure, in meV per formula unit", "methods_and_checks": ["DFT, from structures that the learned potential PET-MAD proposed. Each semilocal functional has its own relaxations, and any other method is a single point on those of r²SCAN+rVV10. A film is a bulk cell, strained from its own composition's stress-free wurtzite phase. A barrier is its top over the starting state, so it leaves out the larger climb from any lower structure on the way. Barriers have no measured values. The nearest checks against measurements follow, for r²SCAN+rVV10. The steepest slope of a uniform reversal's energy against its polarisation, in stress-free cells, against alloy films' coercive fields: 4.0 times as large on 9 values (mark 50%). This missed our marks. In clamped AlScN it's 6 times. Films switch by nuclei and moving walls. That slope's relative changes, against those of coercive fields: the changes are 39% off; 12 of 14 go the right way. This met our marks."], "members": [{"member": "Mg", "r²SCAN+rVV10": 666.8, "r²SCAN": 664.9, "PBEsol": 627.4, "LDA": 644.5, "HSE06": 661.9}, {"member": "Ca", "note": "Its own record lists a doubt. In r²SCAN the band by the layered hexagonal structure settled on another way than in r²SCAN+rVV10, so its top (651.5 meV per formula unit) isn't counted as this route's barrier. In PBEsol the band by the layered hexagonal structure settled on another way than in r²SCAN+rVV10, so its top (636.9 meV per formula unit) isn't counted as this route's barrier. In LDA the band by the layered hexagonal structure settled on another way than in r²SCAN+rVV10, so its top (655.7 meV per formula unit) isn't counted as this route's barrier.", "r²SCAN+rVV10": 688.1, "HSE06": 686.3}, {"member": "Zn", "r²SCAN+rVV10": 691.0, "r²SCAN": 685.3, "PBEsol": 650.9, "LDA": 672.0, "HSE06": 688.5}], "agreement": {"margin": 2.0, "all methods": {"on_each_member's_sign": {"agree": 3, "disagree": 0}, "on_each_pair's_order": {"agree": 3, "disagree": 0}}, "HSE06 against r²SCAN+rVV10": {"on_each_member's_sign": {"agree": 3, "disagree": 0}, "on_each_pair's_order": {"agree": 3, "disagree": 0}, "mean_difference": -3.07, "mean_absolute_difference_as_percent_of_the_mean_size": 0.4, "mean_absolute_difference_in_changes_between_members_as_percent_of_their_mean_size": 12.8}, "r²SCAN against r²SCAN+rVV10": {"on_each_member's_sign": {"agree": 2, "disagree": 0}, "on_each_pair's_order": {"agree": 1, "disagree": 0}, "mean_difference": -3.8, "mean_absolute_difference_as_percent_of_the_mean_size": 0.6, "mean_absolute_difference_in_changes_between_members_as_percent_of_their_mean_size": 15.7}, "PBEsol against r²SCAN+rVV10": {"on_each_member's_sign": {"agree": 2, "disagree": 0}, "on_each_pair's_order": {"agree": 1, "disagree": 0}, "mean_difference": -39.8, "mean_absolute_difference_as_percent_of_the_mean_size": 5.9, "mean_absolute_difference_in_changes_between_members_as_percent_of_their_mean_size": 2.9}, "LDA against r²SCAN+rVV10": {"on_each_member's_sign": {"agree": 2, "disagree": 0}, "on_each_pair's_order": {"agree": 1, "disagree": 0}, "mean_difference": -20.6, "mean_absolute_difference_as_percent_of_the_mean_size": 3.0, "mean_absolute_difference_in_changes_between_members_as_percent_of_their_mean_size": 13.6}}}, {"quantity": "the barrier on the lowest free path found, in meV per formula unit", "methods_and_checks": ["DFT, from structures that the learned potential PET-MAD proposed. Each semilocal functional has its own relaxations, and any other method is a single point on those of r²SCAN+rVV10. A film is a bulk cell, strained from its own composition's stress-free wurtzite phase. A barrier is its top over the starting state, so it leaves out the larger climb from any lower structure on the way. On a free path the rows of atoms needn't reverse in step, so its barrier depends on the cell's size. The main method is r²SCAN+rVV10. The other methods have only the saddle that is highest in the main one. Barriers have no measured values. The nearest checks against measurements follow, for r²SCAN+rVV10. The steepest slope of a uniform reversal's energy against its polarisation, in stress-free cells, against alloy films' coercive fields: 4.0 times as large on 9 values (mark 50%). This missed our marks. In clamped AlScN it's 6 times. Films switch by nuclei and moving walls. That slope's relative changes, against those of coercive fields: the changes are 39% off; 12 of 14 go the right way. This met our marks."], "members": [{"member": "Mg", "r²SCAN+rVV10": 92.8, "r²SCAN": 88.3, "PBEsol": 91.2, "LDA": 95.1, "HSE06": 89.0}, {"member": "Ca", "r²SCAN+rVV10": 88.9, "r²SCAN": 84.0, "PBEsol": 87.0, "LDA": 91.5, "HSE06": 84.4}, {"member": "Zn", "r²SCAN+rVV10": 97.5, "r²SCAN": 92.6, "PBEsol": 95.8, "LDA": 100.4, "HSE06": 92.9}], "agreement": {"margin": 2.0, "all methods": {"on_each_member's_sign": {"agree": 3, "disagree": 0}, "on_each_pair's_order": {"agree": 3, "disagree": 0}}, "r²SCAN against r²SCAN+rVV10": {"on_each_member's_sign": {"agree": 3, "disagree": 0}, "on_each_pair's_order": {"agree": 3, "disagree": 0}, "mean_difference": -4.77, "mean_absolute_difference_as_percent_of_the_mean_size": 5.1, "mean_absolute_difference_in_changes_between_members_as_percent_of_their_mean_size": 4.7}, "PBEsol against r²SCAN+rVV10": {"on_each_member's_sign": {"agree": 3, "disagree": 0}, "on_each_pair's_order": {"agree": 3, "disagree": 0}, "mean_difference": -1.73, "mean_absolute_difference_as_percent_of_the_mean_size": 1.9, "mean_absolute_difference_in_changes_between_members_as_percent_of_their_mean_size": 3.5}, "LDA against r²SCAN+rVV10": {"on_each_member's_sign": {"agree": 3, "disagree": 0}, "on_each_pair's_order": {"agree": 3, "disagree": 0}, "mean_difference": 2.6, "mean_absolute_difference_as_percent_of_the_mean_size": 2.8, "mean_absolute_difference_in_changes_between_members_as_percent_of_their_mean_size": 7.0}, "HSE06 against r²SCAN+rVV10": {"on_each_member's_sign": {"agree": 3, "disagree": 0}, "on_each_pair's_order": {"agree": 3, "disagree": 0}, "mean_difference": -4.3, "mean_absolute_difference_as_percent_of_the_mean_size": 4.6, "mean_absolute_difference_in_changes_between_members_as_percent_of_their_mean_size": 9.3}}}, {"quantity": "the polarisation that reverses by the layered hexagonal structure, in μC/cm²", "methods_and_checks": ["DFT, from structures that the learned potential PET-MAD proposed. Each semilocal functional has its own relaxations, and any other method is a single point on those of r²SCAN+rVV10. A film is a bulk cell, strained from its own composition's stress-free wurtzite phase. The nearest checks against measurements follow, for r²SCAN+rVV10. The polarisation, against the remanent one of AlScN, AlBN, AlYN, AlGdN, GaScN and ZnMgO films: 7% off on 15 values (mark 10%); the changes are 37% off; 6 of 6 go the right way. This met our marks."], "members": [{"member": "Mg", "r²SCAN+rVV10": 150.0, "r²SCAN": 149.5, "PBEsol": 149.2, "LDA": 151.8}, {"member": "Ca", "r²SCAN+rVV10": 147.2, "r²SCAN": 146.7, "PBEsol": 146.4, "LDA": 149.0}, {"member": "Zn", "r²SCAN+rVV10": 151.2, "r²SCAN": 150.6, "PBEsol": 150.5, "LDA": 153.2}], "agreement": {"margin": 0.3, "all methods": {"on_each_member's_sign": {"agree": 3, "disagree": 0}, "on_each_pair's_order": {"agree": 3, "disagree": 0}}, "r²SCAN against r²SCAN+rVV10": {"on_each_member's_sign": {"agree": 3, "disagree": 0}, "on_each_pair's_order": {"agree": 3, "disagree": 0}, "mean_difference": -0.533, "mean_absolute_difference_as_percent_of_the_mean_size": 0.4, "mean_absolute_difference_in_changes_between_members_as_percent_of_their_mean_size": 2.5}, "PBEsol against r²SCAN+rVV10": {"on_each_member's_sign": {"agree": 3, "disagree": 0}, "on_each_pair's_order": {"agree": 3, "disagree": 0}, "mean_difference": -0.767, "mean_absolute_difference_as_percent_of_the_mean_size": 0.5, "mean_absolute_difference_in_changes_between_members_as_percent_of_their_mean_size": 2.5}, "LDA against r²SCAN+rVV10": {"on_each_member's_sign": {"agree": 3, "disagree": 0}, "on_each_pair's_order": {"agree": 3, "disagree": 0}, "mean_difference": 1.87, "mean_absolute_difference_as_percent_of_the_mean_size": 1.2, "mean_absolute_difference_in_changes_between_members_as_percent_of_their_mean_size": 5.0}}}]}